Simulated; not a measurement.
{"formula": "RbK3Pt2As2", "space_group": "Pm", "property": "band gap", "method": {"name": "HSE06, without phonons or spin–orbit coupling", "program": "dft", "known_error": "In our tests HSE06 closed several narrow gaps, of up to 0.3 eV, and an optical one of 0.75 eV. A zero can also be false where the real crystal has a lower symmetry."}, "notes": ["The remaining notes are on the crystal's structure and ground state.", "r²SCAN+rVV10 can give a metal moments that are too large, or that the real one lacks, and can choose the wrong order."], "caution": "The crystal's structure or ground state is in some doubt; see the notes after the results.", "structure": {"cell": {"a": 6.193, "b": 5.736, "c": 6.357, "beta": 104.59}, "sites": [["Rb", "1a", 0, 0, 0], ["K", "1a", 0.3541, 0, 0.6626], ["K", "1b", 0.0581, 0.5, 0.3441], ["K", "1b", 0.71, 0.5, 0.6833], ["Pt", "2c", 0.5306, 0.2515, 0.1787], ["As", "1a", 0.7803, 0, 0.4353], ["As", "1b", 0.2855, 0.5, 0.9131]], "relaxed_in": "r²SCAN+rVV10", "starting_structure": "a calculated one from the Open Quantum Materials Database"}, "values": {"band_gap_eV": 0.0, "sizes_of_the_largest_moments_within_atomic_spheres_μB": {"Pt": 0.15, "As": 0.14}}, "ground_state": {"method": "r²SCAN+rVV10", "program": "dft", "energy_above_hull_meV_per_atom": 4, "band_gap_eV": 0.0, "band_gap_with_spin_orbit_eV": 0.0, "magnetic_order": "ferromagnetic", "kind_of_order_is_decided_in_this_method": false}, "notes_on_the_results": {"notes": ["Neither spin has a gap at the Fermi level in HSE06.", "The remaining notes are on the crystal's structure and ground state.", "The magnetic order is undecided, since a rougher run with opposed spins, which are slight within the atomic spheres, ended near or below parallel spins and wasn't followed up."]}, "run_times": {"this_property": ["HSE06 single point with band energies (8 atoms, 80 k-points, bands at 7 k-points, spin-polarised): 91 s on 16 vCPUs (Intel Xeon)."]}}